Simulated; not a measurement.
{"formula": "CrSnS2", "space_group": "C2/m", "property": "orbital make-up of the electronic states", "method": {"name": "r²SCAN, with Löwdin's projections of the states", "program": "our DFT code", "known_error": "In our tests on 61 crystals, our DFT code and VASP agreed within 0.05 eV on a centre and 1 point on a share nine times in ten, but another choice of orbitals often changes a share by 10 to 60% of itself, and typically moves a centre by 0.1 eV, or by 0.3 for an early metal's d and 0.7 for a metal's p."}, "notes": ["Our DFT code projects the states on free atoms' orbitals, made orthogonal by Löwdin's method, and our own script averages over energy, so counts and shares are approximate.", "A shell's centre is the mean energy of the middle 80% of its filled states, over all its element's atoms, and its marks are the means around their 10% and 90% points. Its count includes its share of the bonds, so a formally empty shell has one too.", "Energies are from the Fermi level, and states are counted down to −17 eV. A shell may have gaps between its marks, so its centre is a mean and needn't be a level. Weight in a distant band can pull a mark far out, and the centre too.", "Densities of states are of both spins, and are converged to about 5%, except beside narrow peaks and in dips. Those at the Fermi level are averaged over about 0.1 eV, so beside a steep edge they take in its tail.", "The rest of the states lies in shells that aren't named, such as most elements' outer s, or in no orbital, as between the atoms. Most metals' empty p shells aren't projected on, so their neighbours' counts and shares take in part of that weight.", "These states are calculated without spin–orbit coupling, which would split Sn 5p.", "The remaining notes are on the crystal's structure and ground state.", "Without a U, r²SCAN can turn an insulating sulfide or selenide with moments into a metal, as r²SCAN did GaV₄S₈ in our tests, though most such metals had no gap in HSE06 either.", "r²SCAN can give a metal moments that are too large, or that the real one lacks, and can choose the wrong order."], "caution": "The crystal's structure or ground state is in some doubt; see the notes after the results.", "values": {"filled_shells": {"Cr 3d": {"electrons_per_atom": 4.7, "centre_eV": -2.24, "lower_mark_eV": -5.7, "upper_mark_eV": -0.6}, "Sn 5s": {"electrons_per_atom": 1.7, "centre_eV": -6.44, "lower_mark_eV": -9.2, "upper_mark_eV": -1.6}, "Sn 5p": {"electrons_per_atom": 2.0, "centre_eV": null, "lower_mark_eV": null, "upper_mark_eV": -0.7}, "S 3p": {"electrons_per_atom": 4.7, "centre_eV": -3.14, "lower_mark_eV": -5.4, "upper_mark_eV": -0.9}}, "states_at_the_fermi_level_per_eV_per_atom": 0.19, "mean_states_per_eV_per_atom_in_ranges_from_the_fermi_level": {"−1.5 to 0 eV": 0.7, "−0.3 to 0 eV": 0.35, "0 to 0.3 eV": 0.16, "0 to 1.5 eV": 0.14}, "shares_at_the_fermi_level_percent": {"Sn 5p": 41, "S 3p": 26, "Sn 5s": 15, "Cr 3d": 14, "the rest": 4}, "states_at_the_fermi_level_per_eV_per_atom_of_its_element": {"Cr 3d": 0.1, "Sn 5s": 0.11, "Sn 5p": 0.3, "S 3p": 0.097}}, "structure": {"cell": {"a": 5.95, "b": 3.471, "c": 8.324, "beta": 103.74}, "sites": [["Cr", "2a", 0, 0, 0], ["Sn", "2d", 0, 0.5, 0.5], ["S", "4i", 0.3887, 0, 0.1614]], "relaxed_in": "r²SCAN", "starting_structure": "a calculated one from the Alexandria database"}, "ground_state": {"method": "r²SCAN", "program": "our DFT code", "energy_above_hull_meV_per_atom": 39, "magnetic_order": "antiferromagnetic"}, "notes_on_the_results": {"notes": ["Part of Sn 5p lies far down, among the s bands, which pull its lower mark down to −9.3 eV, and can pull its centre too, which comes out at −3.20 eV, so neither is given as a value.", "Within 1.5 eV of the Fermi level the density of states, per eV and atom and averaged over about 0.1 eV, is highest (0.94) at −0.95 eV. Within 1.5 eV of the Fermi level it is lowest (0.13) at +0.45 eV.", "The remaining notes are on the crystal's structure and ground state.", "The crystal's structure is within 0.1 Å of space group R-3m.", "The crystal's relaxation began in space group C2/c with 8 atoms in the primitive cell, and ended within 0.03 Å of the higher symmetry of space group C2/m.", "In its magnetic order, a distortion shifts atoms by up to 0.03 Å, which is averaged out in the structure that is given."]}, "run_times": {"this_property": ["Our DFT code, r²SCAN single point with density of states (32 atoms, 90 k-points, 456-point k-mesh for the density of states, spin-polarised): 5.0 min on 16 vCPUs (Intel Xeon)."]}}